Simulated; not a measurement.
{"material": "amorphous SiO₂/largely crystalline HfO₂ with an oxide layer of 50% In and 50% Nd", "family": "dipole layers between amorphous silica and largely crystalline hafnia", "design": {"dopant": "Nd", "codopant": "In", "share": 50}, "added_cations_1e14_per_cm2": {"In": 3.63, "Nd": 3.63}, "method": "Learned potentials made this structure. NEP89 quenched the two films, and PET-MAD relaxed them, and then, with every mass set to 25 u, melted the middle of the stack at 5000 K, held it at 3200 K for 4.5 ps, cooled it to 1400 K in 9 ps and then to 100 K, and relaxed it. r²SCAN in our DFT code at 500 eV (PAW, Γ point, dipole correction) then relaxed it for up to 12 steps, towards 0.12 eV/Å. Atoms tagged 0 stayed where the potentials put them, and those tagged 2 moved as one body. The undoped stacks' and crystalline oxides' values were calculated beforehand in our DFT code, with the same PAW files. A threshold shift is the vacuum step of a blank, which is the same stack with a layer of HfO₂, less this stack's. The learned potential is poor for open 4f shells, so it melted La in place of Nd, and only the DFT relaxation tells the two apart. There Nd is trivalent, with its 4f electrons held in the core, so their levels are left out of the gap.", "check_against_measurements": "This method missed its check: for six elements, differences between mean shifts were 0.32 V off, where 0.25 was allowed and predicting no change gives 0.44. That supports a large change's direction, and not its size. The other quantities are unchecked. No measured shift was compared for In. No measured shift was compared for Nd.", "limits": "There is no silicon channel, gate metal or fixed charge, and the layer was put at the interface by hand. The potentials have no explicit long-range electrostatics. PET-MAD's energies favour large dipoles more than r²SCAN's do, so it probably exaggerates differences between layers. The slab's free faces can set its gap. The melt's height is fixed by an assumed volume for each oxide, which the added thickness mostly repeats.", "note": "This is one small glass. Its step scatters from glass to glass by 0.6 to 1.2 V, depending on the layer, so only the mean of many is a prediction. A state's shares are as our DFT code divides it among the atoms, and another division would give other shares.", "caution": "Some of these results are doubtful; see the notes after them.", "zero_of_the_shifts": "The blank only adds HfO₂ to HfO₂, which should shift nothing, yet its vacuum step lies 0.26 ± 0.05 V from that of the stack with no layer, for an unknown cause. So the zero of these shifts is unsure by about that much, and those from the blank were mostly more negative than the measured ones.", "threshold_shift_of_all_cells_V": {"mean": -0.443, "standard_error": 0.072, "cells": 127, "mean_from_the_stack_with_no_layer": -0.181}, "r2SCAN": {"vacuum_step_hafnia_less_silica_eV": -1.538, "slab_gap_eV": 4.033, "highest_filled_state_shares": {"Si": 0.03, "O": 0.96, "Hf": 0.0, "Nd": 0.01, "In": 0.01}, "lowest_empty_state_shares": {"Si": 0.03, "O": 0.54, "Hf": 0.16, "Nd": 0.04, "In": 0.23}, "threshold_shift_V": -0.375, "largest_force_left_eV_per_angstrom": 0.086, "dopants": {"In": {"effective_coordination_number": 4.69, "oxygen_bond_angstrom": 2.114, "share_of_its_oxygens_on_Si": 0.52, "share_of_its_oxygens_on_Hf": 0.48}, "Nd": {"effective_coordination_number": 5.46, "oxygen_bond_angstrom": 2.392, "share_of_its_oxygens_on_Si": 0.8, "share_of_its_oxygens_on_Hf": 0.3}}, "Si_O_Si_bridges": 36, "oxygens_on_one_Si": 24, "O_O_bonds": 0}, "structure_from_the_learned_potentials": {"cell_angstrom": [10.5, 10.5, 29.0], "elements": "Si Si O O O O Si Si O Si Si Si O O Si O O O O O Si Si Si O Si Si O O Si Si O Si O O O O O Si Si O O O O O O O O O O O Si O Si O O O Si O O O Si O O O O O O O O Si Si O O O O O O O O Hf Hf O Hf Hf O O Hf O O Hf Hf O O O Hf O O O O O O O Hf O O Hf Hf Hf Hf O O Hf Hf O O O Hf Hf O O O O O O Hf O O Hf Hf O O O O Hf O O Hf O O O Hf O Hf O Nd O In O O In O O O Nd Nd O O O In O O Nd In O", "tags": "01010001011101111101010101100000111011110001101110110101101000011001101012222211222222211221121212121111111222211221222111212212121221111122111111111111111111111111", "positions_angstrom": [[0.085, 1.847, 6.254], [1.031, 8.102, 9.226], [5.733, 1.923, 8.917], [1.964, 1.547, 11.392], [9.48, 2.924, 5.623], [9.494, 8.159, 6.194], [8.336, 3.964, 6.25], [2.271, 8.171, 11.796], [6.788, 7.422, 5.965], [2.936, 2.823, 11.414], [6.806, 2.216, 10.094], [3.95, 2.344, 14.316], [6.843, 3.628, 5.676], [2.23, 5.737, 14.072], [5.268, 7.767, 11.118], [2.056, 4.12, 11.842], [5.692, 6.21, 11.364], [1.906, 6.632, 11.622], [8.656, 5.58, 6.146], [6.396, 8.774, 11.69], [0.212, 9.227, 6.546], [9.945, 2.472, 14.783], [4.4, 2.756, 8.522], [9.593, 2.353, 13.159], [8.275, 7.118, 6.626], [8.829, 7.106, 9.674], [1.498, 8.944, 10.569], [4.267, 8.167, 5.183], [3.259, 9.254, 5.933], [3.869, 7.798, 8.302], [1.657, 8.867, 5.822], [5.261, 3.991, 5.936], [8.012, 4.076, 18.038], [8.177, 5.878, 10.492], [3.922, 8.154, 11.976], [4.216, 2.88, 5.311], [1.802, 8.891, 13.13], [0.583, 8.058, 16.462], [6.899, 5.112, 11.232], [3.654, 3.119, 9.95], [1.594, 2.156, 5.705], [10.28, 0.24, 6.058], [2.362, 7.375, 8.729], [4.847, 7.994, 9.578], [3.971, 2.689, 12.702], [8.092, 7.309, 8.246], [8.259, 1.731, 9.48], [8.171, 9.613, 20.141], [6.619, 3.865, 10.246], [3.715, 9.208, 7.504], [5.941, 8.865, 16.186], [8.665, 10.061, 12.597], [5.203, 6.975, 5.862], [7.483, 4.495, 12.605], [8.313, 3.641, 7.831], [3.169, 0.928, 14.528], [8.024, 8.693, 12.035], [0.012, 2.103, 7.856], [10.426, 6.944, 9.441], [4.516, 6.73, 7.302], [3.172, 1.799, 5.982], [5.078, 5.465, 5.237], [3.427, 1.845, 7.593], [0.387, 3.664, 15.28], [9.999, 3.558, 9.941], [3.462, 0.288, 5.426], [4.916, 3.97, 7.549], [5.527, 2.399, 14.782], [6.63, 1.546, 11.529], [9.313, 2.744, 8.724], [1.514, 5.412, 12.623], [0.502, 9.185, 8.164], [0.223, 0.864, 17.968], [4.31, 4.314, 22.004], [1.834, 2.559, 23.762], [4.643, 6.064, 23.816], [9.892, 2.557, 23.816], [1.834, 6.062, 23.763], [0.024, 4.164, 18.067], [9.378, 2.477, 18.514], [3.2, 9.561, 22.289], [7.083, 9.563, 23.76], [5.788, 7.81, 23.39], [0.536, 4.306, 23.392], [4.31, 0.812, 22.005], [1.782, 7.812, 21.803], [0.535, 7.808, 23.39], [3.482, 6.126, 16.365], [0.248, 1.041, 14.94], [0.538, 0.807, 23.392], [8.451, 9.56, 22.289], [8.18, 0.779, 18.199], [5.674, 6.279, 19.352], [9.562, 0.809, 22.004], [6.775, 0.833, 19.707], [7.033, 7.808, 21.803], [5.908, 7.444, 15.351], [1.834, 9.559, 23.762], [2.647, 4.23, 18.042], [7.084, 6.063, 23.763], [0.72, 8.527, 18.015], [5.637, 9.55, 19.984], [1.382, 4.355, 19.669], [4.415, 9.44, 16.274], [8.206, 2.457, 20.159], [1.665, 7.87, 19.707], [3.994, 5.888, 18.289], [3.199, 6.064, 22.289], [5.785, 0.81, 23.391], [4.642, 9.56, 23.816], [7.08, 2.559, 23.761], [1.913, 4.795, 15.901], [9.265, 5.826, 18.104], [9.893, 6.058, 23.814], [1.783, 4.311, 21.806], [1.806, 8.866, 15.78], [8.449, 2.557, 22.29], [8.45, 6.058, 22.289], [4.64, 2.564, 23.817], [2.885, 5.927, 20.094], [9.685, 8.766, 16.072], [2.85, 0.817, 17.974], [9.56, 4.306, 22.005], [0.425, 6.216, 19.491], [3.2, 2.563, 22.289], [7.032, 0.81, 21.805], [5.594, 2.607, 19.947], [5.785, 4.312, 23.392], [4.306, 9.642, 18.45], [7.03, 4.312, 21.806], [5.225, 4.169, 17.781], [1.783, 0.813, 21.804], [9.561, 7.809, 22.002], [9.477, 9.66, 18.498], [0.333, 9.662, 20.048], [7.065, 9.697, 15.391], [1.512, 0.82, 19.685], [8.474, 2.539, 15.491], [4.311, 7.812, 22.002], [9.892, 9.558, 23.816], [4.209, 2.54, 18.499], [2.906, 2.537, 20.076], [6.98, 7.856, 19.628], [8.185, 5.995, 20.028], [0.531, 0.334, 12.53], [8.239, 7.501, 13.084], [1.887, 0.479, 16.089], [8.706, 8.437, 10.575], [0.574, 6.438, 16.49], [9.41, 4.003, 11.81], [5.374, 0.914, 18.151], [2.913, 9.702, 20.092], [8.28, 6.002, 16.29], [3.554, 7.764, 14.668], [7.195, 1.134, 13.636], [8.606, 7.816, 18.364], [10.449, 5.349, 12.852], [6.132, 8.581, 17.794], [6.715, 4.382, 19.717], [3.209, 3.396, 15.331], [0.357, 2.534, 19.954], [6.817, 4.214, 15.895], [8.172, 7.718, 15.073], [3.297, 7.825, 18.438]]}, "structure_after_r2SCAN": {"cell_angstrom": [10.5, 10.5, 29.0], "elements": "Si Si O O O O Si Si O Si Si Si O O Si O O O O O Si Si Si O Si Si O O Si Si O Si O O O O O Si Si O O O O O O O O O O O Si O Si O O O Si O O O Si O O O O O O O O Si Si O O O O O O O O Hf Hf O Hf Hf O O Hf O O Hf Hf O O O Hf O O O O O O O Hf O O Hf Hf Hf Hf O O Hf Hf O O O Hf Hf O O O O O O Hf O O Hf Hf O O O O Hf O O Hf O O O Hf O Hf O Nd O In O O In O O O Nd Nd O O O In O O Nd In O", "tags": "01010001011101111101010101100000111011110001101110110101101000011001101012222211222222211221121212121111111222211221222111212212121221111122111111111111111111111111", "positions_angstrom": [[0.085, 1.847, 6.254], [1.034, 8.098, 9.206], [5.733, 1.923, 8.917], [2.17, 1.559, 11.405], [9.48, 2.924, 5.623], [9.494, 8.159, 6.194], [8.336, 3.964, 6.25], [2.355, 8.215, 11.698], [6.788, 7.422, 5.965], [2.956, 2.948, 11.368], [6.795, 2.244, 10.113], [4.232, 2.571, 14.149], [6.843, 3.628, 5.676], [2.484, 5.766, 13.846], [5.344, 7.825, 11.072], [1.855, 4.126, 11.678], [5.767, 6.282, 11.414], [2.127, 6.661, 11.444], [8.656, 5.58, 6.146], [6.47, 8.881, 11.526], [0.212, 9.227, 6.546], [10.276, 2.575, 14.461], [4.4, 2.756, 8.522], [9.677, 2.424, 12.92], [8.275, 7.118, 6.626], [8.867, 7.134, 9.638], [1.517, 8.991, 10.512], [4.267, 8.167, 5.183], [3.259, 9.254, 5.933], [3.869, 7.798, 8.302], [1.657, 8.867, 5.822], [5.261, 3.991, 5.936], [8.412, 4.376, 17.594], [8.229, 5.927, 10.508], [4.008, 8.274, 11.928], [4.216, 2.88, 5.311], [1.814, 8.906, 13.014], [0.891, 8.308, 16.047], [6.964, 5.164, 11.289], [3.664, 3.222, 9.906], [1.594, 2.156, 5.705], [10.28, 0.24, 6.058], [2.362, 7.375, 8.729], [4.873, 7.974, 9.548], [4.007, 3.149, 12.629], [8.092, 7.309, 8.246], [8.26, 1.763, 9.516], [8.495, 9.879, 19.674], [6.664, 3.897, 10.331], [3.715, 9.208, 7.504], [6.187, 9.031, 15.761], [8.755, 10.22, 12.366], [5.203, 6.975, 5.862], [7.612, 4.609, 12.676], [8.313, 3.641, 7.831], [3.65, 1.065, 14.201], [8.097, 8.86, 11.808], [0.012, 2.103, 7.856], [10.458, 6.917, 9.442], [4.516, 6.73, 7.302], [3.172, 1.799, 5.982], [5.078, 5.465, 5.237], [3.427, 1.845, 7.593], [0.779, 3.773, 14.737], [10.038, 3.601, 9.875], [3.462, 0.288, 5.426], [4.916, 3.97, 7.549], [5.828, 2.728, 14.505], [6.563, 1.554, 11.528], [9.313, 2.744, 8.724], [1.62, 5.51, 12.484], [0.502, 9.185, 8.164], [0.569, 1.098, 17.482], [4.628, 4.587, 21.528], [2.152, 2.832, 23.285], [4.961, 6.337, 23.339], [10.211, 2.83, 23.34], [2.152, 6.334, 23.286], [0.48, 4.417, 17.426], [9.695, 2.727, 17.932], [3.518, 9.834, 21.812], [7.401, 9.835, 23.284], [6.106, 8.083, 22.914], [0.854, 4.579, 22.915], [4.628, 1.085, 21.528], [2.101, 8.084, 21.327], [0.854, 8.08, 22.914], [3.71, 6.264, 16.006], [0.584, 1.145, 14.534], [0.857, 1.08, 22.915], [8.769, 9.833, 21.812], [8.505, 1.029, 17.728], [6.011, 6.532, 18.976], [9.881, 1.081, 21.527], [7.094, 1.113, 19.221], [7.351, 8.08, 21.327], [6.129, 7.622, 14.939], [2.152, 9.832, 23.285], [3.038, 4.497, 17.718], [7.402, 6.335, 23.287], [0.983, 8.711, 17.618], [5.969, 9.824, 19.523], [1.707, 4.593, 19.237], [4.69, 9.629, 15.863], [8.534, 2.731, 19.644], [2.005, 8.116, 19.25], [4.353, 6.145, 17.89], [3.517, 6.336, 21.813], [6.104, 1.083, 22.915], [4.96, 9.833, 23.339], [7.399, 2.832, 23.284], [2.109, 4.903, 15.72], [9.631, 6.104, 17.641], [10.212, 6.331, 23.337], [2.101, 4.583, 21.329], [2.178, 9.094, 15.503], [8.768, 2.83, 21.813], [8.768, 6.331, 21.812], [4.958, 2.836, 23.34], [3.208, 6.217, 19.664], [10.03, 9.055, 15.614], [3.188, 1.049, 17.557], [9.878, 4.579, 21.528], [0.759, 6.422, 19.041], [3.518, 2.835, 21.812], [7.351, 1.082, 21.328], [5.911, 2.879, 19.414], [6.103, 4.584, 22.916], [4.622, 9.9, 18.018], [7.348, 4.584, 21.329], [5.619, 4.465, 17.283], [2.101, 1.085, 21.328], [9.879, 8.082, 21.525], [9.807, 9.924, 18.062], [0.656, 9.95, 19.6], [7.333, 9.888, 15.014], [1.835, 1.094, 19.219], [8.934, 2.712, 15.396], [4.63, 8.085, 21.526], [10.211, 9.83, 23.339], [4.531, 2.808, 17.945], [3.243, 2.775, 19.602], [7.312, 8.118, 19.168], [8.532, 6.271, 19.574], [0.603, 0.315, 12.279], [8.408, 7.638, 12.785], [2.28, 0.706, 15.668], [8.768, 8.569, 10.363], [0.846, 6.688, 16.07], [9.595, 4.213, 11.715], [5.706, 1.157, 17.659], [3.229, 9.947, 19.637], [8.599, 6.265, 15.871], [3.772, 7.868, 14.416], [7.459, 1.318, 13.518], [8.922, 8.078, 17.889], [10.55, 5.658, 12.721], [6.422, 8.76, 17.358], [7.066, 4.633, 19.236], [3.453, 3.34, 15.409], [0.656, 2.818, 19.413], [7.231, 4.472, 15.45], [8.489, 7.968, 14.734], [3.626, 8.072, 17.992]]}, "notes_on_the_results": {"known_limit": "Where our DFT code holds a lanthanide's 4f shell in the core, it uses pslibrary's PAW files with an added f projector. That projector was set by agreement with VASP, so a repeat in VASP isn't wholly independent. "}, "run_times": ["melt and quench of 2 cells with the learned potential PET-MAD, 64 runs (164 atoms): 2,757 to 4,960 s each on 4 vCPUs (AMD EPYC, Intel Xeon).", "r²SCAN relaxation in our DFT code, 127 runs (164 atoms): 118 to 1,465 s each on 16 vCPUs (AMD EPYC, Intel Xeon).", "HSE06 single point in our DFT code, 4 runs (164 atoms): 840 to 1,235 s each on 16 vCPUs (Intel Xeon)."]}